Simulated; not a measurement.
{"formula": "Fe4PdPt15", "space_group": "P4/mmm", "property": "magnetic ground state among collinear orders", "method": {"name": "r²SCAN", "program": "dft", "known_error": "On metals of V to Ni other than oxides and halides in our tests, it told rightly whether a magnet has a net moment or is an antiferromagnet in 82 of 96, made strong magnets' net moments 14% too large on average, and gave moments to 13 of 22 that have no magnetic order. Its competing phases and elements may have used any of our builds. Put on one zero, their energies agreed within 0.13 meV per atom in nine of ten, but about one magnetic run in fifty ended in another state."}, "notes": ["The moments are spins alone, and a site's is that within a sphere whose radius is about 0.4 of its atom's shortest bond.", "A label such as Fe1 counts that element's sites, in the structure's order.", "The values with spin–orbit coupling rest on a further run, with no atom moved and the spins started along c. All the others leave it out.", "Plain r²SCAN's moments in the antiferromagnetic metals that we tested were about right where the measured ones are large, but 1 to 2 μB too high where those are about 2 μB or less. Plain r²SCAN also gives moments, small or large, to many metals that have no magnetic order."], "caution": "Some of these results are doubtful; see the notes after them.", "values": {"magnetic_order": "antiferromagnetic", "kind_of_order_is_decided_in_this_method": true, "net_moment_μB_per_formula_unit": 0.0, "site_moments_μB": {"Fe1": [3.56, -3.56], "Fe2": [3.62, -3.62], "Pd": [0.05, -0.05], "Pt1": [0.29, -0.29], "Pt3": [0.2, -0.2], "Pt4": [0.17, -0.17], "Pt5": [0.28, -0.28]}, "with_spin_orbit": {"sizes_of_spin_moments_μB": {"Fe": 3.57, "Pt": {"from": 0.0, "to": 0.24}}}, "without_it_on_the_same_k_points": {"sizes_of_spin_moments_μB": {"Fe": 3.59, "Pt": {"from": 0.0, "to": 0.26}}}, "list_of_orders": [{"order": "the ground state's order (spins opposed in 1/5 of the Fe2–Fe2 pairs at 3.90 Å, all of the Fe1–Fe2 pairs at 3.93 Å and none of the Fe1–Fe1 pairs at 7.72 Å)", "energy_meV_per_magnetic_atom": -3.6}, {"order": "spins opposed in 1/5 of the Fe2–Fe2 pairs at 3.90 Å, none of the Fe1–Fe2 pairs at 3.93 Å and none of the Fe1–Fe1 pairs at 7.72 Å", "energy_meV_per_magnetic_atom": -2.9}, {"order": "parallel spins", "energy_meV_per_magnetic_atom": 0}, {"order": "spins opposed in all of the Fe2–Fe2 pairs at 3.90 Å, none of the Fe1–Fe2 pairs at 3.93 Å and all of the Fe1–Fe1 pairs at 7.72 Å", "energy_meV_per_magnetic_atom": 58}]}, "structure": {"cell": {"a": 3.909, "c": 19.306}, "sites": [["Fe", "2g", 0, 0, 0.2], ["Fe", "2g", 0, 0, 0.401], ["Pd", "1a", 0, 0, 0], ["Pt", "1c", 0.5, 0.5, 0], ["Pt", "2e", 0, 0.5, 0.5], ["Pt", "2h", 0.5, 0.5, 0.2025], ["Pt", "2h", 0.5, 0.5, 0.4003], ["Pt", "4i", 0, 0.5, 0.1044], ["Pt", "4i", 0, 0.5, 0.3013]], "relaxed_in": "r²SCAN", "starting_structure": "a calculated one from the Alexandria database"}, "ground_state": {"method": "r²SCAN", "program": "dft", "energy_above_hull_meV_per_atom": 0}, "notes_on_the_results": {"notes": ["By their coarse meshes of k-points, the list's energies can be several meV off.", "Spins are opposed in all of the Fe2–Fe2 pairs at 3.82 Å and in all of the Fe1–Fe2 pairs at 3.88 Å.", "This is the lowest state found from 27 collinear starts. The list's distances and energies, per Fe, are from rougher runs with fewer k-points, on the structure relaxed from parallel spins. With the two compared states relaxed and with the full k-points, this state lies 5.9 meV per Fe below parallel spins. The list leaves out further states, from +12.0 up."]}}